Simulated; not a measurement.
{"formula": "CsDyMnCl6", "space_group": "P312", "property": "band gap", "method": {"name": "HSE06, without phonons or spin–orbit coupling", "program": "our DFT code", "known_error": "We have no test on such salts of divalent manganese, and in our tests on ten ionic halides without moments, to which it gave 4 to 6 eV, HSE06 was 1.1 to 2.6 eV narrower than the measured band gap."}, "notes": ["The least direct gap is taken within one spin.", "HSE06's band edges were sought on its k-mesh, at points where the ground state's bands lie at or near their edges, and where its own levels pointed to a narrower gap. So a place that symmetry doesn't fix is usually taken from those bands, and is only rough.", "Real 4f levels can lie within the gap, and absorb light below it.", "Excitations within a partly filled d shell can absorb light far below this gap.", "Coordinates of k are in the reciprocal axes of the conventional cell.", "The remaining notes are on the crystal's structure and ground state.", "Dy is calculated as trivalent, with its 4f electrons held in the core, so their moment and levels are left out. Its PAW file is pslibrary's, regenerated with an added f projector that was set by agreement with VASP.", "r²SCAN+U+rVV10 can choose the wrong magnetic order, or give one to a crystal that really has none."], "caution": "The crystal's structure or ground state is in some doubt; see the notes after the results.", "values": {"band_gap_eV": 5.48, "gap_type": "between opposite spins", "valence_top_at": "near k = (0, 0, 0.11)", "conduction_bottom_at": "near k = (0.33, 0.33, 0.33)", "least_direct_gap_eV": 5.55, "least_direct_gap_at": "Γ", "sizes_of_the_largest_moments_within_atomic_spheres_μB": {"Mn": 4.51}}, "structure": {"cell": {"a": 6.726, "c": 7.639}, "sites": [["Cs", "1a", 0, 0, 0], ["Dy", "1d", "1/3", "2/3", 0.5], ["Mn", "1f", "2/3", "1/3", 0.5], ["Cl", "6l", 0.3791, 0.0099, 0.3047]], "relaxed_in": "r²SCAN+U+rVV10 (U = 1.7 eV on Mn)", "starting_structure": "a calculated one from the Alexandria database"}, "ground_state": {"method": "r²SCAN+U+rVV10", "program": "our DFT code", "energy_above_hull_meV_per_atom": 45, "band_gap_eV": 4.63, "magnetic_order_without_4f_moments": "ferromagnetic", "kind_of_order_is_decided_in_this_method": false}, "notes_on_the_results": {"notes": ["The valence top is in the majority spin, and the conduction bottom in the other.", "The remaining notes are on the crystal's structure and ground state.", "The magnetic order is undecided, since the lowest states are too close to rank with confidence.", "The gap depends on the order: in r²SCAN+U+rVV10 and on the same k-points, another state, with opposed spins and no net moment, has a gap that is 0.07 eV wider."]}, "run_times": {"this_property": ["Our DFT code, HSE06 single point with band energies, 2 runs (9 atoms, 3×3×3 k-mesh, spin-polarised): 70 s (bands at 1 k-point) and 2.9 min (bands at 7 k-points) on 16 vCPUs (Intel Xeon)."]}}